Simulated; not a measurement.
{"formula": "NaRaSb", "space_group": "P-62m", "property": "spin–orbit splittings at the band edges", "method": {"name": "r²SCAN with spin–orbit coupling", "program": "dft", "known_error": "In our tests on 11 semiconductors with no atom heavier than tellurium, r²SCAN's split-off energies were typically 5% under the measured ones (in Carrier and Wei, arXiv:cond-mat/0403409), while its gaps are usually too narrow, and its spin splittings have had only one test against measurement (Sakano et al., arXiv:1205.3005)."}, "notes": ["The bands, and so the gap, were made self-consistent with spin–orbit coupling, with no atom moved.", "The remaining notes are on the crystal's structure and ground state.", "Nearly all the compounds of Ra from which the hull is built are copies of like elements' compounds, so a missing competing phase is likelier than usual.", "Without spin–orbit coupling, a narrow gap in r²SCAN+rVV10 of a compound of Sb, Te, Hg or Tl can be too wide as well as too narrow."], "caution": "Some of these results are doubtful; see the notes after them.", "structure": {"cell": {"a": 8.648, "c": 5.162}, "sites": [["Na", "3f", 0.24, 0, 0], ["Ra", "3g", 0.582, 0, 0.5], ["Sb", "1b", 0, 0, 0.5], ["Sb", "2c", "1/3", "2/3", 0]], "relaxed_in": "r²SCAN+rVV10", "starting_structure": "a guess, made by putting other elements into another crystal's structure, with its cell estimated from like compounds, by learned potentials and a fit to DFT's volumes"}, "values": {"r²SCAN_gap_without_the_coupling_eV": 1.19, "r²SCAN_gap_with_the_coupling_eV": 1.09, "valence_top_at": "Γ", "conduction_bottom_at": "Γ", "valence_spin_splitting_meV": 0, "valence_spin_splitting_coefficient_α_eV_Å": "under 0.05", "conduction_spin_splitting_meV": 0, "conduction_spin_splitting_coefficient_α_eV_Å": "under 0.05"}, "ground_state": {"method": "r²SCAN+rVV10", "program": "dft", "energy_above_hull_meV_per_atom": 0, "magnetic_order": "none"}, "notes_on_the_results": {"notes": ["Without the coupling, the valence edge at Γ has three levels within 301 meV. With it, the second pair of levels there lies 275 meV lower than the first, and the third 516 meV lower. The closest fit to one threefold level has a split-off energy of 309 meV. That doesn't count as a value, since levels so far apart may be unrelated, and fit by chance.", "Without the coupling, the conduction edge isn't a threefold level that lies clear of the other bands, so it gets no split-off energy.", "Spins at the valence edge: the band's two branches lie within 1 meV of each other. Near Γ they have no splitting that is linear in k, or one with a coefficient under 0.05 eV Å.", "Spins at the conduction edge: the band's two branches lie within 1 meV of each other. Near Γ they have no splitting that is linear in k, or one with a coefficient under 0.05 eV Å."]}, "run_times": {"this_property": ["r²SCAN single point, 2 runs (9 atoms): 24 s (45 k-points) and 45 s (175 k-points) on 4 vCPUs (Intel Xeon).", "r²SCAN single point with band energies, 2 runs (9 atoms, 45 k-points): 22 s (bands at 3 k-points) and 96 s (bands at 45 k-points) on 4 vCPUs (Intel Xeon).", "r²SCAN+SOC single point with band energies (9 atoms, 45 k-points, with a search for the band edges over many further k-points): 3.8 min on 16 vCPUs (Intel Xeon).", "Together these used 74 vCPU-minutes."]}}